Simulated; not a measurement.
{"formula": "HfCoNiPt", "space_group": "Pmmm", "property": "plasma frequency and Fermi velocity", "method": {"name": "r²SCAN", "program": "The DFT code and BoltzTraP2 26.3.1", "known_error": "In our tests on 28 metals, its plasma frequencies missed the measured ones by 13% in the median and were mostly too high, most of all in the magnets Fe and FeSn, at 1.7 and 2.6 times the measured."}, "notes": ["BoltzTraP2 interpolated the bands from 588 irreducible k-points. The sums over the Fermi surface are at 300 K, without spin–orbit coupling. The plasma frequency is Drude's, unscreened. All electrons are taken to have one mean free path λ, which isn't calculated. Correlations that make electrons heavier are left out.", "These are the figures of the magnetic order that is given, and can change much with that order.", "The remaining notes are on the crystal's structure and ground state.", "r²SCAN puts the magnetic metals Cr, Fe and Co too low in energy beside many of their compounds, so one that has been made can seem unstable, most of all where that element is among its competing phases.", "r²SCAN can give a metal moments that are too large, or that the real one lacks, and can choose the wrong order."], "values": {"plasma_frequency_eV": 3.21, "rms_fermi_velocity_1e5_m_per_s": 4.32, "resistivity_times_mean_free_path_1e-16_ohm_m2": 26.2, "lowest_plasma_frequency_eV": 2.94, "highest_plasma_frequency_eV": 3.53, "resistivity_times_mean_free_path_along_best_axis_1e-16_ohm_m2": 21.8, "resistivity_times_mean_free_path_along_worst_axis_1e-16_ohm_m2": 33.6, "spin_polarisation_of_current_percent": -20}, "structure": {"cell": {"a": 3.726, "b": 3.802, "c": 3.907}, "sites": [["Hf", "1a", 0, 0, 0], ["Co", "1f", 0.5, 0.5, 0], ["Ni", "1d", 0.5, 0, 0.5], ["Pt", "1g", 0, 0.5, 0.5]], "relaxed_in": "r²SCAN", "starting_structure": "a calculated one from the Alexandria database"}, "ground_state": {"method": "r²SCAN", "program": "dft", "energy_above_hull_meV_per_atom": 66, "magnetic_order": "ferromagnetic"}, "notes_on_the_results": {"notes": ["The plasma frequency is 3.53 eV along c, 3.13 along a and 2.94 along b, with a root mean square of 3.21.", "The resistivity times λ is 21.8 × 10⁻¹⁶ Ω m² along c, 25.8 along a and 33.6 along b, with a harmonic mean of 26.2.", "The mean plasma frequency is 2.03 eV for the majority spin and 2.49 eV for the minority spin, which add in squares. In these sums the two spins have 0.02 and 0.27 states per eV and atom, with root-mean-square velocities of 10.1 and 3.47 × 10⁵ m/s. With one relaxation time, the current's spin polarisation is 20%, in favour of the minority spin."]}, "run_times": {"this_property": ["r²SCAN single point with band energies, 3 runs (4 atoms, 3,744 k-points, spin-polarised): from 19 s (bands at 320 k-points) to 23 s (bands at 225 k-points) on 16 vCPUs (AMD EPYC), summing to 62 s.", "BoltzTraP2, band interpolation and Boltzmann transport, 2 runs (4 atoms): 14 s (10 bands, 225 irreducible k-points) and 15 s (11 bands, 588 irreducible k-points) on 4 vCPUs (AMD EPYC).", "Together these used 18 vCPU-minutes."]}}